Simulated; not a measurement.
{"formula": "Sc5Ge3", "space_group": "P6_3/mcm", "property": "a structure, formation energy and energy above competing phases from up to four learned potentials", "method": {"name": "a look by learned potentials, starting from the crystal as relaxed in r²SCAN", "program": "UPET 0.3.1; MACE 0.3.16; ASE 3.30", "run_in": "the learned potential PET-MAD", "as_run": ["Learned potentials relaxed the crystal again, with its symmetry kept, so the structure and all values here come from their relaxations and not from DFT's. They give no moments and no gap. This is PET-MAD's structure."], "in_general": "Up to four learned potentials, and not DFT, relax the crystal, its elements and its likeliest competing phases: PET-MAD 1.6 and PET-OMATPES, which learned r²SCAN, and PET-OMat and MACE-MPA-0, which learned PBE. The first that suits it gives the values. None has dispersion or tells magnetic orders apart. For nine in ten dense, nonmagnetic crystals, volume was within 1% of r²SCAN's, and energy above competing phases within 25 meV per atom. ASE relaxes each structure, and our own scripts compare their energies. A gas is taken as a solid, with a fixed correction to r²SCAN's gas in the potentials that learned that functional."}, "notes": ["potential | learned from | space group | volume (Å³ per atom) | formation energy (eV per atom) | height above the lowest mixture (meV per atom)", "Fixed settings of the potentials' relaxations of a crystal and its competing phases, unless a run says otherwise: BFGS moves the atoms and the cell together, in steps of up to 0.15 Å, until the forces are under 0.003 eV/Å or ten energies in a row lie within 0.04 meV per atom. It stops after 300 steps, or fewer in a cell of over 20 atoms, and has then settled only if its energy moved by under 2 meV per atom in the last fifth of those steps."], "values": {"volume_in_a_learned_potential_at_its_own_relaxed_structure_in_Å³_per_atom": 20.04, "formation_energy_in_a_learned_potential_at_its_own_relaxed_structures_in_eV_per_atom": -0.941, "energy_above_competing_phases_in_a_learned_potential_at_its_own_relaxed_structures_in_meV_per_atom": -108}, "structure": {"cell": {"a": 7.936, "c": 5.902}, "sites": [["Sc", "4d", "1/3", "2/3", 0], ["Sc", "6g", 0.2412, 0, 0.25], ["Ge", "6g", 0.607, 0, 0.25]], "relaxed_in": "r²SCAN", "starting_structure": "a calculated one from the Materials Project"}, "notes_on_the_results": {"notes": ["Learned potentials relaxed the crystal again, with its symmetry kept, so the structure and all values here come from their relaxations and not from DFT's. They give no moments and no gap. This is PET-MAD's structure.", "Relaxed Sc₅Ge₃: space group P6_3/mcm, 16 atoms in the primitive cell, 20.04 Å³ per atom, 4.59 g/cm³", "{\"group\": \"P6_3/mcm\", \"cell\": {\"a\": 7.925, \"c\": 5.893}, \"sites\": [[\"Sc\", \"4d\", \"1/3\", \"2/3\", 0], [\"Sc\", \"6g\", 0.2408, 0, 0.25], [\"Ge\", \"6g\", 0.6073, 0, 0.25]]}", "Neighbours: Sc1 has 6 Ge at 2.85 Å and 8 Sc (2 at 2.95 and 6 at 3.41 Å). Sc2 has 5 Ge (2 at 2.72, 1 at 2.90 and 2 at 3.18 Å) and 10 Sc (2 at 3.31, 4 at 3.41 and 4 at 3.51 Å). Ge has 9 Sc at 2.72 to 3.18 Å. The shortest Ge–Ge distance is 3.40 Å.", "PET-MAD | r²SCAN | P6_3/mcm | 20.04 | −0.941 | −108", "PET-OMATPES | r²SCAN | P6_3/mcm | 20.19 | −0.919 | −111", "PET-OMat | PBE | P6_3/mcm | 20.28 | −0.844 | −112", "MACE-MPA-0 | PBE | P6_3/mcm | 20.32 | −0.848 | −123", "Each potential's energies are on its own scale. It relaxed the elements too, and the listed phases that were likeliest to compete: 2 compounds of other formulas. In PET-MAD the energy above these competing phases is −108 meV per atom, which is the height above the mixture.", "In each potential, the lowest mixture is 88% Sc₄Ge₃ (from OQMD, space group I-43d) and 12% elemental Sc (space group P6_3/mmc), by atoms.", "Relaxing the crystal took 8 steps in PET-MAD, 9 steps in PET-OMATPES (from PET-MAD's result), 10 steps in PET-OMat and 11 steps in MACE-MPA-0."]}, "run_times": {"this_calculation": ["The learned potentials MACE-MPA-0, PET-MAD, PET-OMat and PET-OMATPES, relaxation in each, 7 runs: from 19 s (16 atoms) to 47 s (36 atoms) on 4 vCPUs, summing to 3.4 min."]}}